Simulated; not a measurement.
{"formula": "Ba2LaNbO6", "space_group": "C2/m", "property": "elastic stiffness", "method": {"name": "r²SCAN, from the stresses under strains of about 1% with the atoms relaxed, at 0 K", "program": "dft", "known_error": "In our tests of r²SCAN on semiconductors and insulators without moments, the bulk modulus was typically 6% from the measured one (167 crystals), and the shear modulus 4%, mostly too high (57)."}, "notes": ["The constants are the independent ones, in Voigt's notation, with x along a and y in the plane of a and b.", "The first three moduli are a polycrystal's, as Hill's means of Reuss's and Voigt's bounds, and they give the sound speeds and the Debye temperature. The hydrostatic bulk modulus is a single crystal's, in the limit of zero pressure. The minimum conductivity is Cahill's estimate of what vibrations alone would carry in the same solid fully disordered, at high temperature, and isn't the crystal's.", "An elastically stable crystal can still have unstable vibrations.", "The remaining notes are on the crystal's structure and ground state.", "In a wide-gap oxide of Ti, V, Nb, Ta, Mo or W, the gap in r²SCAN is typically 0 to 15% below the measured edge of absorption, by our tests."], "values": {"bulk_modulus_GPa": 130, "shear_modulus_GPa": 44.2, "young_modulus_GPa": 119, "poisson_ratio": 0.35, "elastically_stable": true, "elastic_constants_GPa": {"C11": 213, "C12": 71.9, "C13": 99.7, "C22": 200, "C23": 106, "C33": 204, "C44": 34.4, "C55": 64.0, "C66": 28.9, "C15": 8.2, "C25": -15.7, "C35": -14.9, "C46": -9.0}, "density_g_per_cm3": 6.18, "hydrostatic_bulk_modulus_GPa": 129, "bulk_modulus_bounds_GPa": [129, 130], "shear_modulus_bounds_GPa": [40.4, 48.0], "universal_anisotropy_index": 0.95, "bulk_over_shear_modulus": 2.93, "young_moduli_along_x_y_z_GPa": [157, 140, 125], "linear_compressibilities_along_x_y_z_per_TPa": [2.66, 3.0, 2.1], "longitudinal_sound_speed_km_per_s": 5.52, "transverse_sound_speed_km_per_s": 2.68, "mean_sound_speed_km_per_s": 3.01, "debye_temperature_K": 354, "minimum_lattice_thermal_conductivity_W_per_m_K": 0.95}, "structure": {"cell": {"a": 10.529, "b": 6.093, "c": 6.171, "beta": 125.14}, "sites": [["Ba", "4i", 0.2478, 0, 0.7407], ["La", "2a", 0, 0, 0], ["Nb", "2d", 0, 0.5, 0.5], ["O", "4i", 0.2737, 0, 0.2011], ["O", "8j", 0.0402, 0.2687, 0.3152]], "relaxed_in": "r²SCAN", "starting_structure": "a measured one from the Crystallography Open Database"}, "ground_state": {"method": "r²SCAN", "program": "dft", "energy_above_hull_meV_per_atom": 0, "magnetic_order": "none"}, "run_times": {"this_property": ["r²SCAN relaxation in a fixed cell for the elastic constants, 9 runs (10 atoms, 5×5×5 k-mesh): from 8 s (1 step) to 79 s (10 steps) on 16 vCPUs, summing to 4.3 min."]}}